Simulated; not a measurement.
{"formula": "Cs2TlIn3I6", "space_group": "C2/m", "property": "electric field gradients and quadrupole couplings", "method": {"name": "r²SCAN+rVV10", "program": "dft", "known_error": "In our tests on 74 crystals, 83 quadrupole couplings of various elements lay typically 10% from the measured ones, and within 25% four times in five, though small ones can be far off."}, "notes": ["The gradients are for atoms at rest. Vzz is the tensor's principal value of largest size. A coupling is the size of eQVzz/h, for the isotope's tabulated quadrupole moment Q (Stone, IAEA, INDC(NDS)-0833, 2021). A site's number counts its element's sites in the structure's order.", "Spin–orbit coupling is left out, which can move the gradients at and beside Tl, In and I. In our tests it moved some heavy elements' by next to nothing, and Bi's in Bi₂Se₃ by over half.", "We haven't compared a gradient at Tl with measurement, so the known error doesn't cover it.", "The remaining notes are on the crystal's structure and ground state.", "Without spin–orbit coupling, the gap in r²SCAN+rVV10 of a halide of Tl or Pb is typically about 10% too narrow.", "With spin–orbit coupling a gap in r²SCAN+rVV10 is usually too narrow, so it needn't be nearer the real one than the gap without."], "caution": "Some of these results are doubtful; see the notes after them.", "values": {"sites": {"Cs": {"Vzz_1e21_V_per_m2": -3.33, "asymmetry": 0.97, "isotope": "133Cs", "quadrupole_coupling_size_MHz": 0.276, "highest_NQR_line_MHz": 0.053}, "Tl": {"Vzz_1e21_V_per_m2": -10.7, "asymmetry": 0.26}, "In1": {"Vzz_1e21_V_per_m2": -5.06, "asymmetry": 0.21, "isotope": "115In", "quadrupole_coupling_size_MHz": 94.4, "highest_NQR_line_MHz": 15.7}, "In2": {"Vzz_1e21_V_per_m2": 1.9, "asymmetry": 0.59, "isotope": "115In", "quadrupole_coupling_size_MHz": 35.4, "highest_NQR_line_MHz": 5.72}, "I1": {"Vzz_1e21_V_per_m2": 1.48, "asymmetry": 0.85, "Vzz_axis": "along b", "isotope": "127I", "quadrupole_coupling_size_MHz": 24.6, "highest_NQR_line_MHz": 6.66}, "I2": {"Vzz_1e21_V_per_m2": -2.39, "asymmetry": 0.92, "Vzz_axis": "at 20° to its shortest bond (to Tl)", "isotope": "127I", "quadrupole_coupling_size_MHz": 39.8, "highest_NQR_line_MHz": 10.7}, "I3": {"Vzz_1e21_V_per_m2": 5.34, "asymmetry": 0.63, "Vzz_axis": "along a (towards a neighbouring In)", "isotope": "127I", "quadrupole_coupling_size_MHz": 88.9, "highest_NQR_line_MHz": 25.0}}}, "structure": {"cell": {"a": 20.767, "b": 5.243, "c": 9.76, "beta": 90.31}, "sites": [["Cs", "4i", 0.3159, 0, 0.7497], ["Tl", "2a", 0, 0, 0], ["In", "2c", 0, 0, 0.5], ["In", "4i", 0.338, 0, 0.2497], ["I", "4i", 0.1612, 0, 0.5202], ["I", "4i", 0.1625, 0, -0.0208], ["I", "4i", 0.4929, 0, 0.2509]], "relaxed_in": "r²SCAN+rVV10", "starting_structure": "a calculated one from the Alexandria database"}, "ground_state": {"method": "r²SCAN+rVV10", "program": "dft", "energy_above_hull_meV_per_atom": 52, "magnetic_order": "none"}, "notes_on_the_results": {"notes": ["By Löwdin's projections, I1's p orbital along the axis of Vzz holds 1.75 electrons, and the two across it 1.76 each on average; I2's p orbital along the axis of Vzz holds 1.77 electrons, and the two across it 1.75 each on average; I3's p orbital along the axis of Vzz holds 1.72 electrons, and the two across it 1.76 each on average. These counts move charge from anions to cations, so they compare only between sites with like neighbours, and to about 0.03 electron. In our tests an imbalance of under 0.2 electron followed the gradient poorly.", "Where the asymmetry is near 1, Vzz's sign and axis say little.", "The remaining notes are on the crystal's structure and ground state.", "The crystal's relaxation moved far from the starting structure."]}, "run_times": {"this_property": ["r²SCAN+rVV10 single point with electric field gradients (12 atoms, 80 k-points): 21 s on 16 vCPUs (Intel Xeon).", "r²SCAN+rVV10 single point (12 atoms, 80 k-points): 20 s on 16 vCPUs (Intel Xeon).", "Together these used 11 vCPU-minutes."]}}